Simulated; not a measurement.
{"formula": "PtGaF6", "space_group": "P-1", "property": "altermagnetism and spin splitting", "method": {"name": "r²SCAN", "program": "dft", "known_error": "Its classing of a given order agreed with a second analysis for all 137 antiferromagnets in our tests, so it is as sure as the calculated order and structure."}, "notes": ["The values leave out spin–orbit coupling.", "The remaining notes are on the crystal's structure and ground state.", "With spin–orbit coupling a gap in r²SCAN is usually too narrow, so it needn't be nearer the real one than the gap without.", "The magnetic orders were compared without spin–orbit coupling, which is strong on Pt, and can change which is lowest.", "r²SCAN can choose the wrong magnetic order, or give one to a crystal that really has none."], "caution": "The crystal's structure or ground state is in some doubt; see the notes after the results.", "structure": {"cell": {"a": 4.914, "b": 4.977, "c": 5.329, "alpha": 63.29, "beta": 89.6, "gamma": 61.48}, "sites": [["Pt", "1a", 0, 0, 0], ["Ga", "1f", 0.5, 0, 0.5], ["F", "2i", 0.1113, 0.1487, 0.2511], ["F", "2i", 0.2488, 0.1578, 0.7414], ["F", "2i", 0.4323, 0.4422, 0.2762]], "relaxed_in": "r²SCAN", "starting_structure": "a calculated one from the Alexandria database"}, "values": {"is_altermagnet": false, "largest_spin_moment_within_a_sphere_μB": 0.56}, "ground_state": {"method": "r²SCAN", "program": "dft", "energy_above_hull_meV_per_atom": 54, "magnetic_order": "antiferromagnetic"}, "notes_on_the_results": {"notes": ["In the calculated order, spins are opposed in all of the Pt–Pt pairs at 4.91 Å and in all at 4.98 Å. The real crystal's pattern can be another.", "It isn't an altermagnet, since a translation takes one spin's atoms to the other's, which makes the two spins' bands the same at every k-point. None of the orders that were searched is one.", "The remaining notes are on the crystal's structure and ground state.", "Without a U, the gap in r²SCAN of a compound with moments on an open d shell can be several times too narrow."]}}